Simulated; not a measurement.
{"formula": "Ta2S8I", "space_group": "I422", "property": "relaxed structure and formation energy", "method": {"name": "r²SCAN+rVV10", "program": "dft", "known_error": "On crystals of molecules or chains in our tests, it missed measured formation enthalpies by 0.07 eV per atom and volumes by 3% on average. Its competing phases and elements may have used any of our builds. Put on one zero, their energies agreed within 0.13 meV per atom in nine of ten, but about one magnetic run in fifty ended in another state."}, "notes": ["A learned potential took the relaxation's first steps, and DFT finished it. No distortion of lower symmetry was looked for, except any that an order of spins or orbitals brings, so the crystal may be unstable against one.", "The values with spin–orbit coupling rest on a further run, with no atom moved. All the others leave it out.", "The hull is built from a list of measured and predicted phases of these elements, in the same method. Most of those were relaxed by a learned potential and then loosely by DFT, which in a few left the potential's cell as it was.", "In our tests the cohesive energies of 22 transition metals missed by 0.4 eV per atom on average, and a compound carries its elements' errors in proportion.", "A label such as Ta1 counts that element's sites, in the structure's order.", "The formation energy is relative to bcc Ta, orthorhombic S₈ and solid I₂.", "Our list of phases has no other structure of this formula, so none was compared."], "caution": "Some of these results are doubtful; see the notes after them.", "structure": {"cell": {"a": 9.141, "c": 12.369}, "sites": [["Ta", "4c", 0, 0.5, 0], ["Ta", "4d", 0, 0.5, 0.25], ["S", "16k", 0.0385, 0.2884, 0.37], ["S", "16k", 0.1262, 0.3225, 0.8799], ["I", "4e", 0, 0, 0.1556]], "relaxed_in": "r²SCAN+rVV10", "before_relaxation": {"source": "a guess, made by putting other elements into another crystal's structure, and relaxing or resizing it with learned potentials", "space_group": "I422", "cell": {"a": 9.314, "c": 12.454}, "sites": [["Ta", "4c", 0, 0.5, 0], ["Ta", "4d", 0, 0.5, 0.25], ["S", "16k", 0.0353, 0.2909, 0.3703], ["S", "16k", 0.1257, 0.3262, 0.8794], ["I", "4e", 0, 0, 0.151]]}}, "values": {"formation_energy_eV_per_atom": -0.68, "energy_above_hull_meV_per_atom": 21, "cohesive_energy_eV_per_atom": 4.57, "band_gap_eV": 0.0, "states_at_fermi_level_per_eV_per_atom": 0.07, "unenhanced_sommerfeld_coefficient_mJ_per_K2_per_mol_of_atoms": 0.17, "density_g_per_cm3": 4.79, "volume_Å3_per_atom": 23.49, "magnetic_order": "none", "formation_energy_with_spin_orbit_eV_per_atom": -0.675, "band_gap_with_spin_orbit_eV": 0.0, "states_at_fermi_level_with_spin_orbit_per_eV_per_atom": 0.09, "dimensions_of_bonding": 1, "is_polar": false, "nearest_neighbours_Å": {"S–S": 2.13, "Ta–S": 2.46, "S–I": 3.2}, "neighbours": {"Ta1": "8 S (4 at 2.48 and 4 at 2.54 Å) and 2 Ta at 3.09 Å", "Ta2": "8 S (4 at 2.46 and 4 at 2.56 Å) and 2 Ta at 3.09 Å", "S1": "1 S at 2.13 Å and 2 Ta at 2.46 and 2.54 Å", "S2": "1 S at 2.13 Å and 2 Ta at 2.48 and 2.56 Å", "I": "4 S at 3.20 Å [IS₄ square]"}, "lowest_mixture_of_other_formulas": [{"formula": "TaS3", "space_group": "P2_1/m", "share_of_atoms": 0.727, "formation_energy_eV_per_atom": -0.964, "structure_is_from": "the Materials Project"}, {"formula": "S", "share_of_atoms": 0.182}, {"formula": "I2", "share_of_atoms": 0.091}], "energy_above_that_mixture_meV_per_atom": 21}, "notes_on_the_results": {"notes": ["The states at the Fermi level are averaged over about 0.1 eV. Its bands overlap so little that this average may be what gives it most of them, so they and the Sommerfeld coefficient are only rough.", "Through its 8 S, each Ta shares faces with 2 Ta. That count leaves out I.", "The strongest bonds, judged by their lengths, form chains and single I atoms, and the shortest contact between those is S–I at 3.20 Å.", "The relaxed crystal is itself among the listed phases, one built by analogy with a form of Ta₂Se₈I.", "No lower state came from starting with parallel spins. The first, coarse run had moments, which died in the relaxation.", "Any gap is under 0.05 eV, as the valence and conduction bands touch or nearly do.", "With spin–orbit coupling it has no gap, as the valence and conduction bands touch. Without it there is none, as they touch.", "Its bands, in r²SCAN+rVV10, touch or overlap only slightly, and that functional can close a real gap."]}, "run_times": {"relaxation_and_ground_state": ["The learned potential PET-MAD, first guess at the structure, which DFT may not use (22 atoms): 9 s on 4 vCPUs (AMD EPYC).", "r²SCAN+rVV10 single point, 2 runs (22 atoms): 28 s (75 k-points, light settings) and 29 s (16 k-points, spin-polarised) on 4 vCPUs (Intel Xeon).", "r²SCAN+rVV10 single point, 3 runs (22 atoms): from 14 s (128 k-points) to 19 s (75 k-points, spin-polarised, light settings) on 16 vCPUs (Intel Xeon), summing to 47 s.", "r²SCAN+rVV10 relaxation, 3 runs (22 atoms): from 28 s to 62 s (both of those: 75 k-points, spin-polarised, 8 steps) on 16 vCPUs, summing to 2.1 min.", "r²SCAN+rVV10 single point with band energies, 4 runs (22 atoms, 5×5×5 k-mesh): from 17 s (bands at 9 k-points) to 57 s (bands at 150 k-points) on 16 vCPUs (Intel Xeon), summing to 2.2 min.", "r²SCAN+rVV10 single point with density of states (22 atoms, 75 k-points, 600-point k-mesh for the density of states): 26 s on 16 vCPUs (Intel Xeon).", "r²SCAN+rVV10+SOC single point with density of states (22 atoms, 75 k-points, 600-point k-mesh for the density of states): 91 s on 16 vCPUs (Intel Xeon).", "r²SCAN+rVV10+SOC single point with band energies (22 atoms, 75 k-points, bands at 10 k-points): 44 s on 16 vCPUs (AMD EPYC).", "Together these used 2.2 vCPU-hours."]}}